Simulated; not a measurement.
{"host": "amorphous Ta₄N₅", "what": "The cells of an amorphous conductor, as hosts for diffusing guests.", "lab_check": "Only four hosts' densities were compared with measured ones, and with no pass mark. The main method's was 3% under that of Ta–Si–N (from Pokela et al.'s atomic density, 1991), 7% over that of Ni–P (Ogi et al., 2002), 0.2% under that of CuZr (as quoted in arXiv:2508.11989), and 3% under that of Pd₄Si (as quoted by Rodríguez et al., 2022).", "method": "Plane-wave PAW r²SCAN, with a Gaussian smearing of 0.1 eV. The lattices and values are on a shifted 2×2×2 mesh, and the atoms were last relaxed at the one k-point (¼, ¼, ¼). PBEsol's and RPBE's densities only scale those cells to the same pressure. The states at the Fermi level are a mean over 0.5 eV, of both spins. Neighbours lie within 0.45 Å of the sum of the two covalent radii.", "cells": "3 periodic cells with no surface, chosen from four or five for a low energy and no strong Bragg peak, though so small a cell can be partly ordered or demixed. Learned potentials quenched them from the melt (NEP89, under 1 GPa, at about 600 K/ps), with springs to keep hot anions from pairing. The learned PET-MAD-S 1.6 annealed each briefly and kept whichever of 330 or more local disturbances, swaps of unlike atoms among them, lowered it, and r²SCAN relaxed it to about zero stress. Such a glass can still settle further, and a deposited film can be more porous, less pure or crystalline.", "atoms_in_a_cell": {"N": 65, "Ta": 52}, "in_r²SCAN_without_spin": {"density_g_cm3": 12.26, "one_cell's_rough_bulk_modulus_GPa": 240, "states_at_the_Fermi_level_per_eV_and_atom": 0.22, "mean_Bader_charges_e": {"N": -1.66, "Ta": 2.08}}, "density_g_cm3": {"r²SCAN": 12.26, "PBEsol": 12.4, "RPBE": 11.89}, "neighbours_in_r²SCAN": {"Ta around N": {"count": 4.38, "mean_Å": 2.16}, "N around Ta": {"count": 5.47, "mean_Å": 2.16}, "Ta around Ta": {"count": 9.6, "mean_Å": 3.26}}, "cells_in_r²SCAN_Å": [{"lattice": [[10.898, -0.045, 0.081], [-0.047, 11.294, 0.045], [0.078, 0.044, 11.374]], "atoms": "N 2.98 8.26 4.16; N 3.11 0.12 3.88; N 7.64 1.26 0.19; N 2.82 10.77 9.85; N 4.36 7.31 0.23; N 10.68 7.85 5.79; N 0.35 1.94 3.89; N 7.14 6.47 11.01; N 10.59 1.35 11.40; N 9.19 1.42 2.45; N 1.02 6.08 4.47; N 8.73 10.99 9.25; N 0.56 10.69 8.15; N 0.88 4.68 9.22; N 5.77 3.48 6.87; N 4.27 10.64 7.05; N 1.12 8.52 9.65; N 6.06 7.81 3.08; N 4.61 1.32 0.87; N 1.71 7.19 2.09; N 5.71 10.87 9.87; N 9.71 3.90 1.38; N 8.08 2.54 4.78; N 6.09 5.68 8.51; N 8.82 10.15 2.64; N 4.90 9.53 1.15; N 5.51 9.02 5.20; N 2.31 9.62 1.07; N 7.25 5.15 2.20; N 3.53 3.45 3.09; N 7.80 11.07 4.88; N 0.74 2.28 8.09; N 2.14 6.12 7.35; N 7.73 9.56 0.30; N 9.00 1.94 7.93; N 8.85 8.08 9.28; N 5.88 11.14 2.86; N 3.95 8.24 8.74; N 8.31 4.55 7.40; N 4.04 6.17 2.89; N 9.43 7.59 3.31; N 7.34 9.44 7.42; N 10.23 6.77 0.56; N 5.94 5.29 4.65; N 0.14 10.02 4.06; N 6.47 2.73 2.50; N 10.04 6.26 7.87; N 1.41 4.13 1.51; N 8.11 6.86 5.68; N 4.99 1.68 5.01; N 10.53 9.80 0.20; N 9.33 4.82 10.22; N 10.87 4.05 6.30; N 9.11 4.93 4.13; N 10.24 0.40 6.01; N 3.66 4.69 9.09; N 2.13 9.58 6.29; N 7.10 3.22 9.95; N 1.83 6.46 10.79; N 2.28 1.85 10.68; N 3.79 2.11 8.38; N 6.80 0.90 7.26; N 2.42 2.71 5.69; N 1.94 1.23 1.77; N 4.69 4.35 0.75; Ta 4.36 3.72 5.23; Ta 2.38 1.91 3.73; Ta 7.20 1.19 9.37; Ta 8.16 6.15 9.10; Ta 8.40 3.53 2.93; Ta 0.50 2.23 6.03; Ta 4.23 1.02 10.21; Ta 1.94 4.78 5.85; Ta 6.04 2.76 0.38; Ta 5.61 7.16 9.88; Ta 10.37 1.16 9.30; Ta 10.04 5.82 5.61; Ta 4.12 6.37 7.71; Ta 6.98 9.72 3.56; Ta 0.40 5.08 11.30; Ta 0.11 2.37 1.77; Ta 10.08 3.93 8.39; Ta 5.33 4.55 2.77; Ta 2.32 9.60 8.33; Ta 3.10 2.91 0.81; Ta 7.22 9.42 9.64; Ta 4.29 9.41 10.59; Ta 1.47 0.04 0.08; Ta 8.46 11.15 7.12; Ta 2.30 3.16 9.21; Ta 2.25 5.32 3.01; Ta 9.01 11.25 0.97; Ta 1.98 7.57 5.85; Ta 3.69 9.95 5.03; Ta 3.60 11.03 2.02; Ta 6.72 5.56 6.54; Ta 6.56 1.40 3.98; Ta 0.86 6.71 8.71; Ta 4.91 1.26 6.97; Ta 9.71 0.18 4.00; Ta 9.23 8.41 1.48; Ta 4.73 7.04 4.76; Ta 7.68 2.75 6.65; Ta 8.96 2.91 10.99; Ta 3.67 8.12 2.14; Ta 10.32 9.54 9.44; Ta 1.01 8.13 0.42; Ta 0.12 9.89 6.21; Ta 8.51 5.63 0.68; Ta 5.37 3.60 8.87; Ta 8.94 8.06 7.15; Ta 3.59 5.54 10.88; Ta 6.48 8.03 0.99; Ta 7.77 6.54 3.62; Ta 6.15 11.10 0.66; Ta 0.40 8.12 3.59; Ta 5.42 8.97 7.25"}, {"lattice": [[11.164, 0.248, 0.201], [0.243, 11.219, 0.05], [0.196, 0.048, 11.11]], "atoms": "N 0.83 10.58 2.04; N 1.88 10.41 7.46; N 7.44 4.66 7.99; N 2.31 7.00 1.69; N 6.83 11.24 9.76; N 6.46 6.60 5.58; N 4.54 8.43 2.61; N 0.33 1.34 0.39; N 10.60 9.61 7.28; N 7.83 9.69 0.55; N 8.62 0.83 7.46; N 3.82 10.84 9.17; N 6.69 6.47 2.84; N 0.34 1.56 8.31; N 3.63 5.62 3.73; N 5.10 0.17 3.68; N 8.23 9.03 5.65; N 9.88 2.64 3.64; N 11.28 1.28 5.62; N 2.15 8.91 4.06; N 8.69 8.63 8.97; N 0.27 7.51 5.51; N 10.82 7.08 10.15; N 5.85 1.35 0.85; N 8.30 5.99 10.38; N 5.25 6.86 0.66; N 5.86 4.24 0.23; N 1.52 3.01 2.21; N 3.31 6.83 6.23; N 3.66 10.73 1.42; N 4.98 1.38 6.48; N 6.71 3.49 3.37; N 2.63 2.33 8.10; N 4.64 3.86 5.62; N 3.08 4.63 0.69; N 0.31 5.15 1.03; N 5.48 9.39 11.18; N 1.54 8.75 0.13; N 2.25 2.73 5.33; N 10.07 10.98 3.97; N 10.27 8.87 1.08; N 6.36 10.25 7.26; N 1.56 4.93 9.68; N 9.32 5.85 4.30; N 6.12 7.65 8.59; N 4.52 4.93 8.75; N 7.31 0.92 4.76; N 8.23 2.48 10.12; N 0.92 4.72 4.21; N 7.16 9.27 3.30; N 8.89 4.77 1.61; N 4.18 2.45 2.78; N 1.44 7.69 8.14; N 1.18 5.09 6.87; N 8.06 0.75 2.11; N 10.11 4.01 9.04; N 3.06 11.24 5.25; N 8.58 3.29 5.79; N 9.93 11.31 10.15; N 9.92 8.32 3.48; N 4.91 9.05 5.22; N 5.30 2.27 9.16; N 9.43 6.46 7.26; N 3.21 1.90 11.09; N 3.34 7.27 9.98; Ta 1.17 10.83 4.11; Ta 1.70 1.16 6.63; Ta 2.34 9.27 9.29; Ta 8.61 4.12 3.49; Ta 0.88 8.40 2.14; Ta 8.95 9.82 2.32; Ta 0.74 2.60 3.95; Ta 3.96 1.71 4.67; Ta 1.96 1.08 9.66; Ta 10.18 9.36 5.20; Ta 10.97 11.15 8.49; Ta 6.77 9.23 9.73; Ta 10.93 5.98 5.79; Ta 1.79 8.64 6.39; Ta 9.07 7.97 11.01; Ta 6.40 8.36 1.57; Ta 4.52 5.69 10.66; Ta 10.02 6.67 2.34; Ta 10.22 5.19 10.85; Ta 10.29 2.26 10.27; Ta 7.84 7.47 4.16; Ta 6.34 1.51 2.88; Ta 3.61 7.62 4.29; Ta 10.54 7.81 8.26; Ta 1.54 6.66 10.95; Ta 4.46 2.85 0.95; Ta 6.58 10.24 5.05; Ta 6.67 3.60 9.51; Ta 8.06 5.29 6.10; Ta 4.62 0.16 10.79; Ta 8.47 10.04 7.37; Ta 5.75 5.14 4.29; Ta 1.37 3.42 0.22; Ta 10.18 1.03 2.33; Ta 11.29 10.58 0.26; Ta 3.57 8.38 0.73; Ta 9.18 1.34 5.33; Ta 5.00 7.86 6.92; Ta 1.93 5.21 2.50; Ta 2.78 5.96 8.13; Ta 4.28 3.30 7.61; Ta 4.16 10.46 7.04; Ta 7.98 0.61 11.22; Ta 1.95 0.95 1.70; Ta 0.95 3.64 8.32; Ta 6.38 1.06 7.93; Ta 7.10 5.69 1.04; Ta 7.79 6.61 8.58; Ta 8.73 2.90 7.87; Ta 3.83 10.20 3.33; Ta 2.76 4.75 5.47; Ta 6.47 2.77 5.57"}, {"lattice": [[11.458, 0.075, -0.078], [0.075, 11.026, -0.076], [-0.079, -0.076, 11.097]], "atoms": "N 8.68 9.64 9.49; N 3.09 1.56 5.83; N 5.41 6.49 4.10; N 3.23 8.54 4.68; N 7.01 6.87 9.42; N 0.71 6.10 3.73; N 1.93 10.18 6.86; N 0.27 6.60 0.32; N 1.77 0.33 9.31; N 4.04 1.73 2.31; N 3.65 3.09 0.01; N 0.25 1.48 6.28; N 9.56 6.72 8.05; N 5.52 3.85 4.81; N 2.32 8.66 10.14; N 2.97 5.69 5.90; N 4.12 7.51 7.59; N 1.27 7.46 8.01; N 9.87 3.79 1.94; N 10.75 9.42 7.47; N 10.46 1.27 8.48; N 4.56 10.57 6.98; N 11.35 4.83 6.88; N 5.75 3.87 10.40; N 6.54 10.21 3.72; N 5.54 8.70 1.91; N 5.73 9.27 9.79; N 2.40 2.88 8.16; N 2.82 5.14 9.76; N 9.37 0.33 6.02; N 4.34 7.08 10.69; N 3.75 10.72 0.78; N 2.43 7.88 1.81; N 8.89 1.50 3.32; N 2.79 3.51 4.23; N 6.95 3.35 2.03; N 6.65 0.78 0.87; N 7.32 10.12 7.13; N 7.78 4.90 3.72; N 9.64 9.50 2.32; N 7.13 5.65 6.36; N 6.05 8.08 5.90; N 0.54 8.38 5.31; N 9.80 6.41 5.29; N 7.69 1.16 8.90; N 8.41 3.37 10.99; N 11.13 3.50 9.71; N 8.00 4.15 8.33; N 11.35 10.08 10.19; N 6.33 5.93 1.08; N 10.41 0.99 1.13; N 4.56 1.19 9.25; N 4.84 4.55 7.49; N 8.57 6.99 2.78; N 3.48 5.38 1.99; N 8.50 8.80 4.73; N 1.35 10.84 4.17; N 1.48 1.59 0.77; N 8.59 3.39 5.71; N 1.18 4.15 1.27; N 8.09 8.63 0.55; N 6.55 1.56 5.72; N 9.01 5.96 10.93; N 11.33 3.56 4.15; N 0.95 10.02 1.84; Ta 10.27 8.13 3.97; Ta 2.97 7.03 9.12; Ta 6.37 7.70 0.09; Ta 5.45 2.56 1.01; Ta 4.40 3.27 8.96; Ta 7.02 10.76 10.11; Ta 1.48 8.81 3.45; Ta 11.38 1.11 10.35; Ta 7.36 4.92 9.99; Ta 1.44 6.10 1.95; Ta 7.36 2.80 4.06; Ta 5.21 8.54 4.13; Ta 3.28 10.59 5.05; Ta 9.26 4.92 6.90; Ta 2.26 0.45 2.39; Ta 1.37 2.00 4.62; Ta 5.61 9.12 7.74; Ta 7.73 10.58 5.30; Ta 1.09 4.94 5.40; Ta 10.75 4.78 0.25; Ta 5.24 11.02 2.33; Ta 0.06 2.53 2.10; Ta 9.09 2.63 9.21; Ta 2.97 3.46 2.25; Ta 1.68 3.56 10.36; Ta 5.14 6.17 6.16; Ta 9.92 7.50 1.20; Ta 5.65 4.89 2.89; Ta 0.82 8.62 0.42; Ta 1.10 9.52 8.63; Ta 6.55 3.60 6.59; Ta 11.45 10.49 5.75; Ta 10.96 10.98 2.95; Ta 3.77 8.73 0.71; Ta 3.31 3.60 6.32; Ta 0.26 2.89 7.77; Ta 2.35 7.51 6.19; Ta 11.01 7.36 6.80; Ta 9.73 10.10 0.26; Ta 8.81 7.58 9.57; Ta 4.42 5.25 0.22; Ta 2.98 0.80 7.74; Ta 7.62 8.86 2.60; Ta 9.25 10.82 7.92; Ta 8.24 5.04 1.63; Ta 3.01 1.00 10.66; Ta 8.48 1.91 1.27; Ta 10.19 5.26 3.50; Ta 4.50 2.06 4.33; Ta 5.98 0.97 7.65; Ta 7.60 6.82 4.75; Ta 9.96 2.03 4.97"}], "run_times": ["r²SCAN relaxations of a host's cell, and its pressures in PBEsol and RPBE, in the DFT code, 3 runs (117 atoms): 50 to 72 s each on one H200.", "r²SCAN relaxations of a host's cell, and its pressures in PBEsol and RPBE, in the DFT code (117 atoms): 50 s on one H100.", "a search for open vacancies on the learned potential PET-MAD-S 1.6, 3 runs (117 atoms): 2,392 to 3,163 s each on 8 vCPUs (AMD EPYC).", "a search for paths on the learned potential PET-MAD-S 1.6, 3 runs (116 atoms): 2,323 to 2,970 s each on 4 vCPUs (AMD EPYC).", "r²SCAN relaxations and elastic bands in the DFT code, for a hop into a vacancy, 12 runs (116 atoms): 46 to 198 s each on one H200.", "searches for lower electronic states, and single points in r²SCAN, PBEsol and RPBE, in the DFT code, 2 runs (117 atoms): 46 to 49 s each on one H100.", "searches for lower electronic states, and single points in r²SCAN, PBEsol and RPBE, in the DFT code (117 atoms): 42 s on one H200.", "r²SCAN relaxations at two volumes in the DFT code (117 atoms): 15 s on one H100."]}